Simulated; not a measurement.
{"formula": "CaLaO(BO3)", "space_group": "Pnma", "property": "electric field gradients and quadrupole couplings", "method": {"name": "r²SCAN", "program": "dft", "known_error": "In our tests on 74 crystals, 83 quadrupole couplings of various elements lay typically 10% from the measured ones, and within 25% four times in five, though small ones can be far off."}, "notes": ["The gradients are for atoms at rest. Vzz is the tensor's principal value of largest size. A coupling is the size of eQVzz/h, for the isotope's tabulated quadrupole moment Q (Stone, IAEA, INDC(NDS)-0833, 2021). A site's number counts its element's sites in the structure's order.", "The remaining notes are on the crystal's structure and ground state.", "The gap in r²SCAN is typically 20 to 30% too narrow, by our tests."], "caution": "Some of these results are doubtful; see the notes after them.", "values": {"sites": {"Ca": {"Vzz_1e21_V_per_m2": -4.83, "asymmetry": 0.56, "isotope": "43Ca", "quadrupole_coupling_size_MHz": 4.77, "highest_NQR_line_MHz": 0.988}, "La": {"Vzz_1e21_V_per_m2": 15.2, "asymmetry": 0.05, "isotope": "139La", "quadrupole_coupling_size_MHz": 75.5, "highest_NQR_line_MHz": 16.2}, "B": {"Vzz_1e21_V_per_m2": 2.7, "asymmetry": 0.03, "Vzz_axis": "along b", "isotope": "11B", "quadrupole_coupling_size_MHz": 2.65, "highest_NQR_line_MHz": 1.33}, "O1": {"Vzz_1e21_V_per_m2": -5.2, "asymmetry": 0.85, "isotope": "17O", "quadrupole_coupling_size_MHz": 3.22, "highest_NQR_line_MHz": 0.872}, "O2": {"Vzz_1e21_V_per_m2": -6.25, "asymmetry": 0.67, "isotope": "17O", "quadrupole_coupling_size_MHz": 3.87, "highest_NQR_line_MHz": 1.08}, "O3": {"Vzz_1e21_V_per_m2": -7.2, "asymmetry": 0.48, "isotope": "17O", "quadrupole_coupling_size_MHz": 4.46, "highest_NQR_line_MHz": 1.28}, "O4": {"Vzz_1e21_V_per_m2": 0.8, "asymmetry": 0.55, "isotope": "17O", "quadrupole_coupling_size_MHz": 0.497, "highest_NQR_line_MHz": 0.142}}}, "structure": {"cell": {"a": 10.615, "b": 3.788, "c": 10.026}, "sites": [["Ca", "4c", 0.0764, 0.25, 0.1904], ["La", "4c", 0.1293, 0.25, 0.5802], ["B", "4c", 0.1875, 0.25, 0.872], ["O", "4c", 0.0621, 0.25, 0.8327], ["O", "4c", 0.2179, 0.25, 0.0065], ["O", "4c", 0.2813, 0.25, 0.7746], ["O", "4c", 0.4938, 0.25, 0.1072]], "relaxed_in": "r²SCAN", "starting_structure": "a guess, made by putting other elements into another crystal's structure, and relaxing or resizing it with learned potentials"}, "ground_state": {"method": "r²SCAN", "program": "dft", "energy_above_hull_meV_per_atom": 29, "magnetic_order": "none"}, "notes_on_the_results": {"notes": ["By Löwdin's projections, B's p orbital along the axis of Vzz holds 0.55 electrons, and the two across it 0.64 each on average. These counts move charge from anions to cations, so they compare only between sites with like neighbours, and to about 0.03 electron. In our tests an imbalance of under 0.2 electron followed the gradient poorly.", "Where the asymmetry is near 1, Vzz's sign and axis say little."]}, "run_times": {"this_property": ["r²SCAN single point with electric field gradients (28 atoms, 96 k-points): 12 s on 16 vCPUs (AMD EPYC).", "r²SCAN single point (28 atoms, 96 k-points): 14 s on 16 vCPUs (AMD EPYC).", "Together these used 6.9 vCPU-minutes."]}}